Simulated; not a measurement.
{"material": "amorphous Ge₃₇Se₅₅Te₈", "family": "infrared chalcogenide glasses", "design": {"base": "Se", "second": "Ge", "second_percent": 37, "third": "Te", "third_percent": 8, "fourth": null, "fourth_percent": 0}, "nominal_atomic_percent": {"Ge": 37.0, "Se": 55.0, "Te": 8.0}, "method": "One cell of this glass, which learned potentials quenched from the melt and DFT then relaxed. One cell's values scatter about the glass's. The melts were cooled under a load, which was chosen to bring six trial glasses near their measured densities. So fast a quench leaves more disorder than a real glass has, and the composition may really crystallise or unmix. VASP then calculated the cells in r²SCAN+rVV10 at one k-point, without spin. A cell counts as relaxed if no force is over 0.15 eV/Å. A learned potential proposes how the ions follow a strain or a field, and directions in which it slides are pinned. That can leave one cell's modulus a fifth too high. The moduli are Voigt's averages, an upper bound. Neighbours are counted within 0.4 Å of the sum of their covalent radii but not across four-membered rings, and their means are over the atoms. The mean bond length averages each kind of bond's median. The formation energy is from the elements' crystals and molecules, whose runs had their own cutoff and k-meshes, with no correction. The electrons' responses are plain r²SCAN's. The spectrum is of independent electrons on a finer mesh, with the empty bands raised by HSE06's shift. Tauc's line is fitted where α is 100,000 to 400,000 per cm. The index is at 1550 nm, from that spectrum alone. The index leaves out the defects' absorption, below the Tauc gap or under 0.25 eV in r²SCAN. A nearly gapless cell's index can be a fifth from the others'.", "check_against_measurements": {"summary": "Against measurements on chalcogenide films and glasses, this method's mean error, and its root-mean-square error in a change, were: density 3% low and 4% (32 cases, and 1 with no value); Young's modulus 14% low and 20% (32 cases); index 7% high and 11% (18 cases); dielectric constant κ 4% high and 24% (8 cases, and 2 with no value); Tauc gap 22% low and 29% (27 cases). Over amorphous materials of all sorts, they were 1% high and 2% for 50 bond lengths, and 1% high and 13% for 53 coordination numbers. Between like materials the Tauc gap did no better than predicting no change. There were too few cases to judge dielectric constant κ. No formation energy or thermal conductivity was compared.", "properties": {"density": {"bar": "met", "least_change_taken_as_resolved": "10%"}, "Young's modulus": {"bar": "missed, with an error in a change of 20%, against a bar of 13% and 44% for predicting no change", "least_change_taken_as_resolved": "22%"}, "refractive index": {"bar": "missed, with an error in a change of 11%, against a bar of 3.5% and 22% for predicting no change", "least_change_taken_as_resolved": "13%"}, "mean bond length": {"bar": "missed, with an error in a change of 2.7% among films, against a bar of 2% and 22% for predicting no change", "least_change_taken_as_resolved": "4%"}, "mean coordination number": {"bar": "missed, with an error in a change of 13% (15% among films), against a bar of 10% and 69% for predicting no change", "least_change_taken_as_resolved": "17%"}}, "failed": {"Tauc gap, between like materials": "an error in a change of 29%, against a bar of 9% and 24% for predicting no change"}}, "atoms_in_the_cell": {"Ge": 37, "Se": 55, "Te": 8}, "density_g_per_cm3": 4.653, "youngs_modulus_gpa": 25.432, "mean_coordination": 2.76, "mean_bond_length_angstrom": 2.433, "formation_energy_ev_per_atom": -0.162, "static_dielectric_constant": 14.837, "refractive_index": 3.047, "tauc_gap_ev": 0.796, "bulk_modulus_gpa": 19.25, "shear_modulus_gpa": 9.936, "electronic_dielectric_constant": 8.965, "hse06_gap_between_levels_at_gamma_ev": 1.163, "failures": [], "structure_from_the_learned_potential": {"cubic_cell_side_angstrom": 14.237, "positions_angstrom": {"Ge": [[10.728, 10.371, 4.678], [12.509, 5.02, 2.083], [4.714, 4.603, 12.083], [4.419, 0.578, 7.818], [2.279, 7.407, 11.898], [1.401, 5.32, 3.846], [13.353, 9.117, 10.823], [12.72, 3.358, 8.619], [2.599, 10.837, 10.864], [10.159, 14.068, 13.131], [8.289, 12.08, 1.385], [8.954, 14.143, 4.431], [7.727, 6.905, 11.576], [3.409, 13.217, 10.784], [10.795, 1.144, 7.389], [9.251, 11.982, 7.359], [6.661, 7.031, 4.695], [0.956, 13.245, 4.829], [1.482, 9.74, 4.932], [9.049, 10.71, 11.258], [5.664, 2.114, 9.417], [8.849, 3.714, 9.711], [13.732, 8.151, 2.268], [0.191, 6.018, 9.517], [10.857, 8.688, 8.347], [2.454, 1.717, 4.659], [5.528, 11.514, 8.76], [6.827, 2.931, 2.312], [6.859, 6.345, 1.054], [14.016, 14.071, 13.651], [2.978, 1.088, 12.069], [2.801, 5.94, 5.915], [12.216, 2.838, 0.043], [0.719, 11.454, 1.825], [5.927, 2.693, 13.201], [6.898, 1.28, 5.229], [6.606, 9.67, 2.332]], "Se": [[5.73, 1.007, 3.029], [7.882, 2.36, 0.233], [13.576, 8.759, 4.566], [2.478, 6.899, 9.607], [8.062, 6.859, 6.623], [2.911, 8.351, 6.14], [11.205, 0.417, 5.205], [5.747, 12.819, 10.698], [11.655, 7.198, 1.752], [0.261, 11.195, 10.606], [12.228, 12.521, 12.924], [5.992, 11.94, 1.994], [0.451, 1.106, 5.802], [2.986, 5.625, 13.362], [9.326, 6.217, 9.967], [5.492, 12.925, 6.826], [6.852, 3.653, 8.14], [4.071, 2.396, 6.305], [13.491, 12.57, 3.308], [1.672, 12.817, 0.1], [5.876, 9.261, 4.531], [8.423, 5.806, 13.565], [3.244, 9.446, 12.674], [3.719, 9.991, 8.912], [8.349, 12.343, 13.259], [1.46, 6.861, 1.947], [13.337, 4.768, 4.27], [8.267, 6.658, 2.927], [12.742, 0.972, 8.721], [13.908, 4.48, 0.231], [2.39, 14.087, 8.797], [3.535, 3.036, 10.516], [1.238, 11.548, 6.459], [8.52, 11.72, 5.119], [5.627, 6.178, 10.62], [2.569, 10.448, 2.907], [2.974, 13.838, 3.734], [13.006, 0.917, 1.223], [13.376, 8.209, 8.559], [8.966, 14.15, 8.42], [9.714, 13.796, 2.147], [5.29, 4.619, 1.543], [14.166, 7.424, 12.311], [13.62, 9.909, 0.688], [10.686, 3.576, 1.712], [5.049, 5.351, 5.013], [8.965, 9.86, 1.972], [6.981, 1.597, 11.341], [5.459, 8.234, 0.819], [10.475, 3.562, 7.534], [0.59, 1.401, 12.034], [2.336, 3.284, 2.888], [7.219, 9.165, 12.011], [4.102, 1.422, 14.117], [12.714, 4.347, 10.785]], "Te": [[11.713, 11.214, 7.263], [11.106, 2.523, 11.973], [11.008, 8.999, 11.93], [0.551, 4.385, 7.42], [10.88, 13.155, 10.666], [7.836, 10.175, 8.582], [10.349, 7.69, 5.761], [8.285, 3.423, 4.347]]}}, "structure_relaxed_by_dft": {"cubic_cell_side_angstrom": 14.217, "positions_angstrom": {"Ge": [[10.788, 10.312, 4.716], [12.498, 5.031, 2.072], [4.694, 4.644, 12.043], [4.391, 0.591, 7.86], [2.244, 7.402, 11.871], [1.414, 5.346, 3.83], [13.334, 9.179, 10.727], [12.707, 3.399, 8.593], [2.6, 10.866, 10.868], [10.202, 14.05, 13.042], [8.219, 12.132, 1.298], [8.902, 14.098, 4.434], [7.714, 6.857, 11.514], [3.435, 13.23, 10.823], [10.744, 1.11, 7.406], [9.154, 11.919, 7.354], [6.721, 6.998, 4.598], [0.951, 13.243, 4.883], [1.513, 9.75, 4.97], [8.882, 10.792, 11.033], [5.643, 2.081, 9.471], [8.822, 3.679, 9.716], [13.739, 8.155, 2.281], [0.147, 6.043, 9.475], [10.894, 8.583, 8.305], [2.462, 1.73, 4.698], [5.468, 11.498, 8.683], [6.818, 2.892, 2.398], [6.821, 6.256, 1.0], [14.053, 14.041, 13.678], [2.956, 1.123, 12.083], [2.812, 5.946, 5.876], [12.226, 2.821, 0.037], [0.77, 11.466, 1.872], [5.893, 2.794, 13.257], [6.912, 1.309, 5.366], [6.599, 9.637, 2.22]], "Se": [[5.704, 1.011, 3.193], [7.813, 2.252, 0.311], [13.597, 8.735, 4.588], [2.477, 6.807, 9.603], [8.116, 6.818, 6.52], [2.902, 8.346, 6.208], [11.167, 0.384, 5.229], [5.778, 12.831, 10.603], [11.653, 7.226, 1.741], [0.277, 11.266, 10.55], [12.262, 12.449, 12.999], [5.918, 11.89, 1.896], [0.457, 1.132, 5.846], [2.985, 5.638, 13.359], [9.355, 6.152, 9.946], [5.43, 12.944, 6.773], [6.785, 3.651, 8.19], [4.04, 2.44, 6.38], [13.479, 12.523, 3.353], [1.752, 12.826, 0.159], [5.91, 9.219, 4.431], [8.24, 5.544, 13.428], [3.204, 9.442, 12.67], [3.66, 9.983, 8.906], [8.26, 12.458, 13.172], [1.464, 6.857, 1.898], [13.318, 4.804, 4.271], [8.317, 6.615, 2.794], [12.709, 1.003, 8.7], [13.91, 4.481, 0.223], [2.355, 14.081, 8.835], [3.507, 3.031, 10.504], [1.224, 11.533, 6.513], [8.533, 11.664, 5.075], [5.566, 6.252, 10.577], [2.616, 10.46, 2.959], [2.989, 13.813, 3.803], [13.032, 0.932, 1.257], [13.449, 8.255, 8.447], [8.923, 14.075, 8.445], [9.646, 13.828, 2.125], [5.252, 4.558, 1.593], [14.099, 7.473, 12.246], [13.674, 9.916, 0.7], [10.689, 3.565, 1.703], [5.128, 5.372, 5.217], [8.953, 9.917, 1.872], [6.903, 1.551, 11.416], [5.427, 8.153, 0.755], [10.409, 3.534, 7.537], [0.557, 1.327, 11.962], [2.319, 3.264, 2.908], [7.444, 9.08, 12.17], [3.994, 1.564, 14.139], [12.705, 4.425, 10.776]], "Te": [[11.637, 11.155, 7.312], [11.145, 2.476, 11.935], [10.905, 9.072, 11.639], [0.591, 4.412, 7.393], [11.124, 12.981, 10.728], [7.624, 10.031, 8.352], [10.413, 7.584, 5.633], [8.296, 3.428, 4.403]]}}, "run_times": ["melt and quench on a learned NEP in LAMMPS, and an anneal on PET-MAD-S 1.6, 6 runs (100 atoms): 825 to 1,157 s each on 4 vCPUs (AMD EPYC, Intel Xeon).", "r²SCAN+rVV10 relaxation in VASP, 6 runs (100 atoms): 399 to 3,222 s each on 16 vCPUs (AMD EPYC, Intel Xeon).", "r²SCAN response to a field in VASP, 4 runs (100 atoms): 1,112 to 3,318 s each on 16 vCPUs (AMD EPYC, Intel Xeon).", "r²SCAN+rVV10 force constants in VASP, 4 runs (100 atoms): 467 to 576 s each on 16 vCPUs (AMD EPYC, Intel Xeon).", "r²SCAN+rVV10 elastic constants in VASP, 6 runs (100 atoms): 548 to 1,417 s each on 16 vCPUs (AMD EPYC, Intel Xeon).", "HSE06 levels in VASP, 4 runs (100 atoms): 163 to 288 s each on 16 vCPUs (AMD EPYC).", "r²SCAN optical spectrum in VASP, 4 runs (100 atoms): 487 to 555 s each on 16 vCPUs (AMD EPYC, Intel Xeon)."]}